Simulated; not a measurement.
{"formula": "Li4CrTi3S8", "space_group": "Cm", "property": "orbital make-up of the electronic states", "method": {"name": "r²SCAN, with Löwdin's projections of the states", "program": "our DFT code", "known_error": "In our tests on 61 crystals, our DFT code and VASP agreed within 0.05 eV on a centre and 1 point on a share nine times in ten, but another choice of orbitals often changes a share by 10 to 60% of itself, and typically moves a centre by 0.1 eV, or by 0.3 for an early metal's d and 0.7 for a metal's p."}, "notes": ["Our DFT code projects the states on free atoms' orbitals, made orthogonal by Löwdin's method, and our own script averages over energy, so counts and shares are approximate.", "A shell's centre is the mean energy of the middle 80% of its filled states, over all its element's atoms, and its marks are the means around their 10% and 90% points. Its count includes its share of the bonds, so a formally empty shell has one too.", "Energies are from the valence-band top, and states are counted down to −17 eV. A shell may have gaps between its marks, so its centre is a mean and needn't be a level. Weight in a distant band can pull a mark far out, and the centre too.", "The shares of the highest filled and the lowest empty state are means over any states that are degenerate with them. Those within 0.3 eV can differ, since a flatter band nearby can outweigh that state.", "The rest of the states lies in shells that aren't named, such as most elements' outer s, or in no orbital, as between the atoms. Most metals' empty p shells aren't projected on, so their neighbours' counts and shares take in part of that weight.", "The remaining notes are on the crystal's structure and ground state.", "r²SCAN can choose the wrong magnetic order, or give one to a crystal that really has none."], "caution": "The crystal's structure or ground state is in some doubt; see the notes after the results.", "structure": {"cell": {"a": 12.137, "b": 7.008, "c": 7.302, "beta": 123.7}, "sites": [["Li", "2a", 0, 0, 0], ["Li", "2a", 0.4832, 0, 0.979], ["Li", "4b", 0.2336, 0.2322, 0.0003], ["Cr", "2a", 0.9883, 0, 0.4933], ["Ti", "2a", 0.499, 0, 0.4952], ["Ti", "4b", 0.2309, 0.271, 0.4956], ["S", "2a", 0.2272, 0, 0.7205], ["S", "2a", 0.2471, 0, 0.2767], ["S", "2a", 0.7384, 0, 0.7508], ["S", "2a", 0.745, 0, 0.2574], ["S", "4b", 0.4812, 0.2559, 0.7209], ["S", "4b", 0.4903, 0.2535, 0.2573]], "relaxed_in": "r²SCAN", "starting_structure": "a calculated one, made by putting other elements into a structure from the Materials Project or the Crystallography Open Database and relaxing it with the learned potential PET-OMat"}, "values": {"filled_shells": {"Cr 3d": {"electrons_per_atom": 4.7, "centre_eV": -3.41, "lower_mark_eV": -6.3, "upper_mark_eV": -1.9}, "Ti 3d": {"electrons_per_atom": 2.7, "centre_eV": -2.91, "lower_mark_eV": null, "upper_mark_eV": -0.2}, "S 3p": {"electrons_per_atom": 4.9, "centre_eV": -3.9, "lower_mark_eV": -5.6, "upper_mark_eV": -2.2}}, "shares_within_0.3_eV_of_the_valence_band_top_percent": {"Ti 3d": 81, "S 3p": 14, "Cr 3d": 1, "the rest": 4}, "shares_within_0.3_eV_of_the_conduction_band_bottom_percent": {"Ti 3d": 54, "Cr 3d": 28, "S 3p": 12, "the rest": 6}, "shares_of_the_highest_filled_state_percent": {"Ti 3d": 83, "S 3p": 15, "the rest": 1}, "shares_of_the_lowest_empty_state_percent": {"Ti 3d": 67, "Cr 3d": 20, "S 3p": 5, "the rest": 7}}, "ground_state": {"method": "r²SCAN", "program": "our DFT code", "energy_above_hull_meV_per_atom": 18, "magnetic_order": "antiferromagnetic"}, "notes_on_the_results": {"notes": ["Part of Ti 3d lies far down, among the s bands, which pull its lower mark down to −7.7 eV, so that isn't given as a value.", "The remaining notes are on the crystal's structure and ground state.", "The crystal's structure is within 0.1 Å of space group R3m.", "The crystal's relaxation began in space group R-3m with 16 atoms in the primitive cell, and didn't keep that symmetry.", "Against the structure on which the magnetic orders were first compared, the lowest one's relaxation strains the crystal by up to 1.0% and shifts atoms by up to 0.17 Å.", "Calculated moments can open a gap as narrow as this crystal's in one that is really a metal, as r²SCAN's do in TaSe₂, though a real gap may also be wider."]}, "run_times": {"this_property": ["Our DFT code, r²SCAN single point with density of states (32 atoms, 48 k-points, 384-point k-mesh for the density of states, spin-polarised): 13 min on 16 vCPUs (Intel Xeon)."]}}